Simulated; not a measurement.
{"formula": "Y12Fe6In", "space_group": "Im-3", "property": "Bader charges", "method": {"name": "r²SCAN, with Bader's analysis of the density", "program": "our DFT code", "known_error": "In our tests on over 100 crystals, our DFT code's and VASP's mean charges of an element differed by 0.01 e in the median, and by about 0.3 e at most, in perchlorates, where our DFT code's match a calculation with all the electrons."}, "notes": ["A Bader charge is not an oxidation state: in a salt it's usually smaller, and in an alloy it also counts how the atoms share the space.", "Our own script averages the atoms' charges, and gives any maximum of the density on a bond between two like atoms of a non-metal or metalloid to those atoms.", "Electrons between the atoms, as in an electride, count as an atom's unless the density has a maximum there.", "The remaining notes are on the crystal's structure and ground state.", "r²SCAN puts the magnetic metals Cr, Fe and Co too low in energy beside many of their compounds, so one that has been made can seem unstable, most of all where that element is among its competing phases.", "r²SCAN can give a metal moments that are too large, or that the real one lacks, and can choose the wrong order."], "structure": {"cell": {"a": 9.839}, "sites": [["Y", "24g", 0, 0.193, 0.2963], ["Fe", "12e", 0.1112, 0, 0.5], ["In", "2a", 0, 0, 0]], "relaxed_in": "r²SCAN", "starting_structure": "a calculated one from the Alexandria database"}, "values": {"mean_charges_e": {"Y": 1.17, "Fe": -1.8, "In": -2.52}, "mean_basin_volumes_Å3": {"Y": 20.9, "Fe": 28.1, "In": 47.8}, "electrons_outside_the_atoms_per_formula_unit": 0.78}, "ground_state": {"method": "r²SCAN", "program": "our DFT code", "energy_above_hull_meV_per_atom": 83, "magnetic_order": "ferromagnetic"}, "notes_on_the_results": {"notes": ["The density has maxima away from the nuclei, whose 0.78 electrons per formula unit belong to no atom."]}, "run_times": {"this_property": ["Our DFT code, r²SCAN single point with Bader charges (19 atoms, 6×6×6 k-mesh, spin-polarised): 30 s on 16 vCPUs (AMD EPYC)."]}}